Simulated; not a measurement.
{"material": "amorphous SiO₂/largely crystalline HfO₂ with an oxide layer of 50% Ga and 50% Li", "family": "dipole layers between amorphous silica and largely crystalline hafnia", "design": {"dopant": "Li", "codopant": "Ga", "share": 50}, "added_cations_1e14_per_cm2": {"Ga": 3.63, "Li": 3.63}, "method": "Learned potentials made this structure. NEP89 quenched the two films, and PET-MAD relaxed them, and then, with every mass set to 25 u, melted the middle of the stack at 5000 K, held it at 3200 K for 4.5 ps, cooled it to 1400 K in 9 ps and then to 100 K, and relaxed it. r²SCAN at 500 eV (PAW, Γ point, dipole correction) then relaxed it for up to 12 steps, towards 0.12 eV/Å. Atoms tagged 0 stayed where the potentials put them, and those tagged 2 moved as one body. The undoped stacks' and crystalline oxides' values were calculated beforehand in the DFT code, with the same PAW files. A threshold shift is the vacuum step of a blank, which is the same stack with a layer of HfO₂, less this stack's.", "check_against_measurements": "This method missed its check: for six elements, differences between mean shifts were 0.32 V off, where 0.25 was allowed and predicting no change gives 0.44. That supports a large change's direction, and not its size. The other quantities are unchecked. No measured shift was compared for Ga. No measured shift was compared for Li.", "limits": "There is no silicon channel, gate metal or fixed charge, and the layer was put at the interface by hand. The potentials have no explicit long-range electrostatics. PET-MAD's energies favour large dipoles more than r²SCAN's do, so it probably exaggerates differences between layers. The slab's free faces can set its gap. The melt's height is fixed by an assumed volume for each oxide, which the added thickness mostly repeats.", "note": "This is one small glass. Its step scatters from glass to glass by 0.6 to 1.2 V, depending on the layer, so only the mean of many is a prediction. A state's shares are as the DFT code divides it among the atoms, and another division would give other shares.", "zero_of_the_shifts": "The blank only adds HfO₂ to HfO₂, which should shift nothing, yet its vacuum step lies 0.26 ± 0.05 V from that of the stack with no layer, for an unknown cause. So the zero of these shifts is unsure by about that much, and those from the blank were mostly more negative than the measured ones.", "threshold_shift_of_all_cells_V": {"mean": -0.603, "standard_error": 0.082, "cells": 127, "mean_from_the_stack_with_no_layer": -0.336}, "r2SCAN": {"vacuum_step_hafnia_less_silica_eV": -1.326, "slab_gap_eV": 3.926, "highest_filled_state_shares": {"O": 0.94, "Si": 0.0, "Hf": 0.05, "Ga": 0.0, "Li": 0.0}, "lowest_empty_state_shares": {"O": 0.51, "Si": 0.02, "Hf": 0.25, "Ga": 0.18, "Li": 0.03}, "threshold_shift_V": -0.258, "largest_force_left_eV_per_angstrom": 0.117, "dopants": {"Ga": {"effective_coordination_number": 3.99, "oxygen_bond_angstrom": 1.863, "share_of_its_oxygens_on_Si": 0.5, "share_of_its_oxygens_on_Hf": 0.5}, "Li": {"effective_coordination_number": 2.69, "oxygen_bond_angstrom": 1.936, "share_of_its_oxygens_on_Si": 0.55, "share_of_its_oxygens_on_Hf": 0.45}}, "Si_O_Si_bridges": 41, "oxygens_on_one_Si": 14, "O_O_bonds": 0}, "structure_from_the_learned_potentials": {"cell_angstrom": [10.5, 10.5, 28.0], "elements": "O O Si O O O O Si O O O Si O O O Si O Si Si O O O O O O O Si O Si Si O O O Si O O Si O Si O Si O O O O Si O O Si O Si O O O O Si O O Si O O Si Si O O Si Si O Si Si O O O Hf O Hf O Hf Hf Hf Hf Hf O O O O O Hf O O O O O O O Hf O Hf O Hf O Hf O O Hf O Hf O Hf O O O Hf O O O O Hf O O O O O Hf O Hf Hf O O O Hf O Hf O O O O Hf O Hf O O O O Ga O O O Ga Li Ga Li O Ga O O O Li Li O", "tags": "0111011001111001111101001101100101010000011001100000110001111011000011011112221212222212111212112221222111221211112221221212112112111111222221211111111111111111", "positions_angstrom": [[8.967, 6.445, 8.261], [9.57, 0.679, 13.383], [2.148, 2.722, 11.628], [5.115, 6.729, 9.86], [9.405, 0.626, 8.147], [8.783, 6.928, 16.548], [9.442, 5.032, 10.438], [9.169, 3.607, 6.392], [5.308, 5.463, 5.433], [4.282, 4.93, 14.503], [8.115, 9.173, 12.556], [7.882, 7.642, 12.026], [1.124, 7.984, 11.278], [7.286, 8.563, 8.024], [1.901, 3.538, 7.674], [10.357, 2.19, 13.503], [8.699, 0.391, 10.69], [2.032, 4.354, 9.05], [9.754, 10.374, 9.548], [2.909, 9.49, 9.822], [4.008, 9.13, 7.513], [3.61, 4.725, 9.225], [6.119, 5.39, 7.866], [0.86, 5.498, 8.934], [4.051, 7.903, 12.035], [7.274, 1.375, 12.671], [3.455, 10.267, 8.509], [0.31, 2.293, 15.063], [1.724, 9.424, 10.951], [6.698, 5.622, 6.314], [3.082, 10.198, 5.351], [0.675, 0.022, 10.297], [2.336, 0.606, 7.685], [8.378, 0.257, 12.274], [7.866, 4.524, 5.967], [1.022, 1.916, 12.426], [9.377, 0.523, 6.52], [7.292, 7.122, 5.958], [1.704, 3.716, 6.071], [3.676, 7.601, 5.218], [1.979, 0.696, 6.09], [2.268, 9.894, 12.457], [6.409, 7.076, 12.372], [3.804, 6.419, 7.398], [4.608, 0.813, 9.032], [4.195, 4.227, 13.053], [5.129, 10.488, 11.623], [8.884, 2.026, 6.067], [8.414, 7.812, 8.935], [9.402, 3.874, 7.977], [4.685, 5.792, 8.589], [0.396, 0.261, 5.942], [3.304, 1.764, 11.102], [1.569, 3.508, 10.346], [2.661, 4.949, 5.508], [9.754, 5.168, 8.882], [0.123, 4.007, 5.709], [7.72, 5.296, 14.809], [6.462, 2.685, 12.117], [2.683, 3.777, 12.75], [7.858, 7.587, 10.411], [7.172, 8.71, 6.39], [9.08, 5.635, 15.625], [5.866, 2.31, 10.661], [8.358, 9.813, 6.021], [4.127, 9.036, 5.897], [3.829, 6.07, 5.815], [2.122, 2.226, 5.514], [5.055, 6.787, 11.495], [4.729, 1.166, 10.607], [5.762, 9.239, 5.724], [9.672, 8.803, 9.139], [9.506, 1.992, 17.665], [7.53, 2.973, 17.324], [3.828, 9.635, 19.194], [3.846, 9.397, 21.248], [0.345, 5.516, 22.727], [2.093, 1.561, 22.351], [5.85, 5.398, 15.517], [7.342, 4.153, 21.258], [3.796, 8.478, 16.105], [2.094, 6.813, 22.356], [9.084, 5.563, 20.776], [7.346, 7.961, 22.782], [9.082, 0.312, 20.764], [0.344, 7.959, 22.778], [5.38, 9.421, 17.194], [0.344, 4.15, 21.253], [7.149, 1.565, 18.653], [0.415, 9.987, 19.022], [2.191, 4.344, 16.886], [5.597, 8.283, 20.967], [0.435, 8.384, 15.377], [2.093, 5.562, 20.772], [7.447, 7.046, 18.674], [0.47, 8.546, 17.35], [7.342, 2.708, 22.78], [7.344, 9.399, 21.248], [9.09, 3.037, 20.964], [8.871, 5.791, 18.684], [9.093, 8.283, 20.964], [0.343, 9.398, 21.249], [7.338, 0.266, 22.722], [9.008, 6.601, 12.562], [7.246, 8.415, 17.178], [0.403, 4.327, 18.913], [9.09, 1.562, 22.35], [5.592, 3.036, 20.966], [2.314, 0.367, 18.707], [5.595, 5.565, 20.774], [7.275, 1.769, 15.755], [5.682, 4.018, 16.914], [0.475, 3.176, 16.829], [7.258, 9.581, 15.479], [3.845, 0.263, 22.721], [2.096, 3.033, 20.961], [0.344, 2.706, 22.773], [8.913, 0.385, 18.711], [5.591, 0.313, 20.762], [3.844, 7.958, 22.778], [7.672, 4.213, 19.031], [2.094, 8.283, 20.964], [9.107, 4.42, 16.802], [5.596, 6.812, 22.36], [5.183, 2.933, 13.128], [3.777, 3.061, 17.576], [5.592, 1.559, 22.351], [7.25, 9.638, 19.019], [2.901, 7.516, 14.518], [0.336, 0.266, 22.72], [5.436, 0.364, 18.656], [0.122, 5.518, 15.102], [1.942, 5.578, 18.575], [2.274, 9.612, 17.066], [2.294, 7.037, 17.052], [1.917, 1.934, 17.492], [7.341, 5.516, 22.738], [9.093, 6.813, 22.36], [3.841, 2.705, 22.78], [3.844, 4.15, 21.254], [2.091, 0.31, 20.768], [3.61, 4.439, 19.037], [3.844, 5.515, 22.73], [0.223, 6.944, 18.576], [4.083, 9.602, 12.795], [9.136, 9.487, 17.291], [5.49, 7.156, 16.256], [3.893, 1.732, 19.096], [1.421, 6.804, 15.291], [8.599, 0.371, 15.282], [5.937, 0.373, 15.585], [2.386, 7.463, 12.592], [9.577, 3.514, 13.132], [8.789, 4.776, 12.118], [4.552, 5.31, 11.928], [7.156, 4.098, 12.003], [4.475, 9.832, 14.64], [10.448, 6.696, 11.053], [0.801, 9.588, 13.809], [4.864, 1.388, 16.84]]}, "structure_after_r2SCAN": {"cell_angstrom": [10.5, 10.5, 28.0], "elements": "O O Si O O O O Si O O O Si O O O Si O Si Si O O O O O O O Si O Si Si O O O Si O O Si O Si O Si O O O O Si O O Si O Si O O O O Si O O Si O O Si Si O O Si Si O Si Si O O O Hf O Hf O Hf Hf Hf Hf Hf O O O O O Hf O O O O O O O Hf O Hf O Hf O Hf O O Hf O Hf O Hf O O O Hf O O O O Hf O O O O O Hf O Hf Hf O O O Hf O Hf O O O O Hf O Hf O O O O Ga O O O Ga Li Ga Li O Ga O O O Li Li O", "tags": "0111011001111001111101001101100101010000011001100000110001111011000011011112221212222212111212112221222111221211112221221212112112111111222221211111111111111111", "positions_angstrom": [[8.967, 6.445, 8.261], [9.499, 0.705, 13.327], [2.103, 2.699, 11.595], [5.117, 6.744, 9.84], [9.405, 0.626, 8.147], [8.638, 7.038, 16.345], [9.437, 5.061, 10.44], [9.169, 3.607, 6.392], [5.308, 5.463, 5.433], [4.155, 4.965, 14.456], [8.033, 9.209, 12.526], [7.823, 7.674, 12.015], [1.073, 8.007, 11.261], [7.286, 8.563, 8.024], [1.901, 3.538, 7.674], [10.292, 2.206, 13.444], [8.641, 0.402, 10.654], [2.027, 4.354, 9.043], [9.721, 10.382, 9.543], [2.871, 9.491, 9.8], [4.008, 9.13, 7.513], [3.602, 4.735, 9.232], [6.119, 5.39, 7.866], [0.86, 5.498, 8.934], [4.01, 7.938, 11.968], [7.225, 1.433, 12.626], [3.455, 10.267, 8.509], [0.224, 2.331, 14.998], [1.68, 9.441, 10.917], [6.698, 5.622, 6.314], [3.082, 10.198, 5.351], [0.634, 0.045, 10.293], [2.336, 0.606, 7.685], [8.303, 0.288, 12.233], [7.866, 4.524, 5.967], [0.974, 1.905, 12.395], [9.377, 0.523, 6.52], [7.292, 7.122, 5.958], [1.704, 3.716, 6.071], [3.676, 7.601, 5.218], [1.979, 0.696, 6.09], [2.222, 9.927, 12.405], [6.355, 7.094, 12.368], [3.804, 6.419, 7.398], [4.608, 0.813, 9.032], [4.12, 4.256, 13.01], [5.136, 10.51, 11.603], [8.884, 2.026, 6.067], [8.414, 7.812, 8.935], [9.402, 3.874, 7.977], [4.685, 5.792, 8.589], [0.396, 0.261, 5.942], [3.277, 1.747, 11.098], [1.542, 3.472, 10.303], [2.661, 4.949, 5.508], [9.754, 5.168, 8.882], [0.123, 4.007, 5.709], [7.627, 5.304, 14.672], [6.417, 2.746, 12.079], [2.627, 3.771, 12.699], [7.832, 7.588, 10.403], [7.172, 8.71, 6.39], [8.977, 5.722, 15.476], [5.817, 2.361, 10.631], [8.358, 9.813, 6.021], [4.127, 9.036, 5.897], [3.829, 6.07, 5.815], [2.122, 2.226, 5.514], [5.015, 6.81, 11.465], [4.715, 1.186, 10.594], [5.762, 9.239, 5.724], [9.66, 8.807, 9.151], [9.386, 2.114, 17.553], [7.42, 3.085, 17.19], [3.693, 9.742, 19.032], [3.709, 9.509, 21.081], [0.208, 5.628, 22.561], [1.956, 1.673, 22.184], [5.761, 5.495, 15.378], [7.205, 4.265, 21.091], [3.697, 8.577, 15.99], [1.958, 6.925, 22.189], [8.947, 5.675, 20.609], [7.209, 8.073, 22.615], [8.945, 0.425, 20.598], [0.207, 8.071, 22.611], [5.249, 9.508, 17.068], [0.207, 4.262, 21.086], [7.023, 1.674, 18.498], [0.277, 10.079, 18.862], [2.072, 4.473, 16.748], [5.46, 8.395, 20.8], [0.338, 8.436, 15.223], [1.956, 5.674, 20.605], [7.323, 7.16, 18.5], [0.337, 8.654, 17.183], [7.204, 2.82, 22.613], [7.206, 9.511, 21.081], [8.954, 3.149, 20.797], [8.744, 5.911, 18.529], [8.956, 8.395, 20.797], [0.206, 9.51, 21.082], [7.201, 0.378, 22.555], [8.952, 6.643, 12.565], [7.115, 8.524, 17.004], [0.285, 4.43, 18.772], [8.953, 1.674, 22.183], [5.455, 3.148, 20.799], [2.182, 0.472, 18.54], [5.458, 5.677, 20.607], [7.163, 1.871, 15.624], [5.582, 4.133, 16.785], [0.361, 3.296, 16.724], [7.092, 9.692, 15.306], [3.708, 0.375, 22.554], [1.958, 3.146, 20.794], [0.207, 2.818, 22.606], [8.786, 0.487, 18.545], [5.454, 0.426, 20.595], [3.707, 8.07, 22.611], [7.538, 4.335, 18.88], [1.957, 8.395, 20.797], [9.001, 4.543, 16.686], [5.458, 6.924, 22.194], [5.143, 2.988, 13.097], [3.661, 3.181, 17.427], [5.455, 1.671, 22.184], [7.132, 9.744, 18.848], [2.824, 7.571, 14.412], [0.199, 0.378, 22.554], [5.311, 0.476, 18.496], [0.03, 5.589, 14.989], [1.821, 5.692, 18.436], [2.141, 9.723, 16.904], [2.193, 7.153, 16.942], [1.8, 2.065, 17.373], [7.204, 5.628, 22.571], [8.956, 6.926, 22.193], [3.704, 2.818, 22.613], [3.707, 4.262, 21.088], [1.954, 0.423, 20.601], [3.486, 4.548, 18.893], [3.707, 5.628, 22.563], [0.083, 7.045, 18.401], [4.024, 9.634, 12.721], [9.015, 9.622, 17.085], [5.397, 7.25, 16.101], [3.777, 1.841, 18.934], [1.343, 6.865, 15.182], [8.474, 0.444, 15.193], [5.806, 0.509, 15.424], [2.355, 7.467, 12.534], [9.522, 3.524, 13.052], [8.728, 4.823, 12.099], [4.481, 5.346, 11.896], [7.092, 4.166, 11.939], [4.352, 9.932, 14.544], [10.381, 6.734, 11.054], [0.723, 9.616, 13.697], [4.729, 1.487, 16.679]]}, "run_times": ["melt and quench of 2 cells with the learned potential PET-MAD, 64 runs (160 atoms): 3,092 to 6,317 s each on 4 vCPUs (AMD EPYC, Intel Xeon).", "r²SCAN relaxation, 128 runs (160 atoms): 94 to 675 s each on 16 vCPUs (AMD EPYC, Intel Xeon).", "HSE06 single point, 4 runs (160 atoms): 408 to 799 s each on 16 vCPUs (AMD EPYC, Intel Xeon)."]}